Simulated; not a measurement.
{"formula": "Ag2ZnSnTe4", "space_group": "I-4", "property": "band gap", "method": {"name": "HSE06, without phonons or spin–orbit coupling, but for the values that name the coupling", "program": "dft", "known_error": "In our tests on 80 compounds of Cu or Ag, HSE06 missed the measured gap by 0.35 eV on average, and was usually too narrow."}, "notes": ["The change that spin–orbit coupling makes to the gap is from HSE06 made self-consistent with it.", "The remaining notes are on the crystal's structure and ground state.", "The ground state's two gaps alone don't show whether spin–orbit coupling has inverted the bands."], "structure": {"cell": {"a": 6.388, "c": 12.38}, "sites": [["Ag", "2a", 0, 0, 0], ["Ag", "2c", 0, 0.5, 0.25], ["Zn", "2b", 0, 0, 0.5], ["Sn", "2d", 0, 0.5, 0.75], ["Te", "8g", 0.241, 0.2419, 0.3806]], "relaxed_in": "r²SCAN+rVV10", "starting_structure": "a calculated one, made by putting other elements into a structure from the Materials Project or the Crystallography Open Database and relaxing it with the learned potential PET-OMat"}, "values": {"band_gap_eV": 0.88, "gap_type": "direct", "valence_top_at": "Γ", "conduction_bottom_at": "Γ", "least_direct_gap_eV": 0.88, "band_gap_with_spin_orbit_eV": 0.65, "least_direct_gap_with_spin_orbit_eV": 0.65}, "ground_state": {"method": "r²SCAN+rVV10", "program": "dft", "energy_above_hull_meV_per_atom": 18, "band_gap_eV": 0.43, "band_gap_with_spin_orbit_eV": 0.25, "magnetic_order": "none"}, "run_times": {"this_property": ["HSE06 single point with band energies (8 atoms, 75 k-points, bands at 1 k-point): 34 s on 16 vCPUs (AMD EPYC).", "HSE06 single point, 3 runs (8 atoms): from 21 s (32 k-points) to 99 s (75 k-points) on 16 vCPUs, summing to 2.6 min.", "HSE06 single point, 2 runs (8 atoms): 12 s (4×4×4 k-mesh) and 16 s (32 k-points) on 16 vCPUs.", "HSE06+SOC single point (8 atoms, 4×4×4 k-mesh): 2.6 min on 16 vCPUs (Intel Xeon 6975P-C).", "HSE06+SOC single point with band energies (8 atoms, 4×4×4 k-mesh, bands at 3 k-points): 2.9 min on 32 vCPUs (AMD EPYC).", "Together these used 3.2 vCPU-hours."]}}